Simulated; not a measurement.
{"formula": "MoIr2", "space_group": "Pnma", "property": "Mössbauer parameters", "of": {"nucleus": "193Ir"}, "method": {"name": "r²SCAN", "program": "dft", "known_error": "These runs use's own PAW data, which differ from the ground state's."}, "notes": ["Spin–orbit coupling is left out, which can move the gradients at and beside Ir. In our tests it moved some heavy elements' by next to nothing, and Bi's in Bi₂Se₃ by over half."], "structure": {"cell": {"a": 4.782, "b": 4.375, "c": 8.335}, "sites": [["Mo", "4c", 0.1695, 0.25, 0.1579], ["Ir", "4c", 0.1597, 0.25, 0.829], ["Ir", "4c", 0.1662, 0.25, 0.4947]], "relaxed_in": "r²SCAN", "starting_structure": "a calculated one from the Alexandria database"}, "values": {"sites": {"Ir1": {"isomer_shift_mm_per_s": 0.68, "quadrupole_splitting_mm_per_s": -1.27, "Vzz_1e21_V_per_m2": -7.93, "asymmetry": 0.46, "Vzz_axis": "along b"}, "Ir2": {"isomer_shift_mm_per_s": 0.66, "quadrupole_splitting_mm_per_s": 1.09, "Vzz_1e21_V_per_m2": 7.06, "asymmetry": 0.16, "Vzz_axis": "along its bonds to Ir and Mo"}}, "mean_isomer_shift_mm_per_s": 0.67}, "ground_state": {"method": "r²SCAN", "program": "dft", "energy_above_hull_meV_per_atom": 0, "magnetic_order": "none"}, "notes_on_the_results": {"notes": ["The parameters are for atoms at rest. Velocities are for the γ ray of 73 keV. The splitting has the sign of eQVzz, for the ground level's tabulated quadrupole moment Q of +751 mb (Stone, IAEA, INDC(NDS)-0833, 2021). A site's number counts its element's sites in the structure's order.", "By Löwdin's projections in the DFT code, Ir1's d orbitals hold 7.85 electrons, and dxy + dx²−y² − (dxz + dyz)/2 − dz² is +0.01, with z along the axis of Vzz; Ir2's d orbitals hold 7.85 electrons, and dxy + dx²−y² − (dxz + dyz)/2 − dz² is +0.01, with z along the axis of Vzz. These counts move charge from anions to cations, so they compare only between sites with like neighbours, and to about 0.03 electron. A positive imbalance makes Vzz more positive, but uneven p orbitals, which aren't counted, often outweigh it.", "The isomer shift is against Ir metal, from the density at the nucleus by a straight line that is fitted to the measured shifts of 7 sites. So few sites make the known error itself unsure, and five of them are complex ions, which we calculated in salts of our own choice."]}, "run_times": {"this_property": ["r²SCAN single point with electric field gradients (12 atoms, 1,056 k-points): 2.1 min on 4 vCPUs (Intel Xeon).", "r²SCAN single point with electric field gradients on a coarser k-mesh as a check (12 atoms, 540 k-points): 38 s on 4 vCPUs (Intel Xeon).", "r²SCAN single point (12 atoms, 540 k-points): 11 s on 16 vCPUs (AMD EPYC).", "Together these used 14 vCPU-minutes."]}}